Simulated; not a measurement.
{"formula": "Sr4SbP2", "space_group": "I-42d", "property": "optical response and colour of a metal", "method": {"name": "r²SCAN+rVV10", "program": "dft", "known_error": "In our tests on 21 metals, its reflectance near 633 nm missed the measured one by 4 percentage points in the median, but by 19 to 28 in copper, TiN and AuAl₂, and in an earlier test by 38 in VN."}, "notes": ["The spectrum is that of independent particles, without local fields or spin–orbit coupling. The free electrons' damping isn't calculated, but taken as 0.1 eV. The transitions between bands are smeared by 0.1 eV, and their lifetimes, which would smooth peaks and dips, are left out.", "A reflectance is a flat surface's at normal incidence, and the colour is that of its mirror reflection in daylight. They and ε are means over polarisations. The film is free-standing and has that mean ε, and the sunlight is AM1.5G. The sphere is far smaller than the wavelength, and a value for a range is a mean over photon energy.", "The lowest plasmon is taken as the first energy at which ε₁ rises through zero with an ε₂ under 2, or under 5 if that zero is sharp. The strongest peak of energy loss can lie far higher. Over 8 eV ε₁ often grazes zero, so the plasmon can be many eV wide, and another zero could have counted. Its energy hasn't been tested against measurement."], "values": {"unscreened_plasma_energy_of_free_electrons_eV": 1.65, "polarisation_of_plasmon_and_onset": "none, as they are those of the mean ε", "lowest_plasmon_eV": 12.88, "interband_onset_eV": null, "reflectance_percent": {"450 nm": 36, "550 nm": 23, "633 nm": 17, "650 nm": 16}, "permittivity_at_633_nm": {"ε1": 5.8, "ε2": 0.23}, "interband_ε2": {"0.5 eV": 22, "0.75 eV": 8.8, "1 eV": 7.1, "1.25 eV": 2.8, "1.5 eV": 1.1, "2 eV": 0.19, "3 eV": 10, "5 eV": 9.1}, "colour_CIELAB": {"L*": 55, "a*": -2, "b*": -18, "C*": 18}, "sunlight_absorbed_by_an_opaque_piece_percent": 72, "daylight_through_a_10_nm_film_percent": 81, "width_of_hyperbolic_range_eV": 0.0, "absorption_of_a_small_sphere_in_water_um2_per_um3": {"400 to 700 nm": 4.8, "700 to 1350 nm": 12}, "mean_interband_ε2_from_800_to_2500_nm": 6.7}, "structure": {"cell": {"a": 9.514, "c": 9.401}, "sites": [["Sr", "16e", 0.0723, 0.1733, 0.3145], ["Sb", "4a", 0, 0, 0], ["P", "8d", 0.3761, 0.25, 0.125]], "relaxed_in": "r²SCAN+rVV10", "starting_structure": "a calculated one from the Alexandria database"}, "ground_state": {"method": "r²SCAN+rVV10", "program": "dft", "energy_above_hull_meV_per_atom": 84, "magnetic_order": "none"}, "notes_on_the_results": {"notes": ["The free electrons' plasma energy is 1.65 eV (1.7 across c and 1.6 along c). The mean ε₁ first rises through zero at 1.28 eV, but with an ε₂ of 2.7 that is too damped to count as a plasmon. With such a loss a zero counts only if its width is under a fifth of its energy, and this one's width is 0.54 eV. The lowest zero that is sharp, or has little loss, is the plasmon at 12.88 eV.", "Up to 8 eV, the mean ε₂ of the transitions between bands has local peaks of 11 at 3.0 eV and 9.2 at 5.0 eV. It is already over 1 at 0.3 eV, the lowest energy that is looked at, so no onset is given. But it falls under 1 higher up. Counting only energies below 5 eV, it stays there longest from 1.51 eV, and that stretch ends at 2.42 eV. A clear window, in which it stays under 1 just above the plasmon, is looked for only where the plasmon lies under 5 eV.", "At 633 nm, depending on the polarisation, it reflects 18% across c and 15% along c, a contrast of 3 points.", "Between 0.5 and 5 eV, a small sphere of it in water absorbs with its most prominent peak at 1.16 eV, where its cross-section for each volume is 25 μm² per μm³ and ε is −2.2 + 4.5i for the polarisation that absorbs most. By 5 eV that cross-section has risen further, to 40. The sphere's plasmon needs ε₁ near −3.5 and a small ε₂.", "From 1.27 eV to 1.34 eV, ε₁ is negative for one polarisation and positive for another. But to count as hyperbolic it has to be larger in size than ε₂ in both, and no such range is 0.05 eV wide. Within that stretch it comes nearest at 1.28 eV, where ε is 0.18 + 2.2i across c and −0.35 + 3.7i along c."]}, "run_times": {"this_property": ["r²SCAN+rVV10 single point with independent-particle optics (14 atoms, 192 k-points, 221 bands, k·p interpolation between the k-points): 64 s on 16 vCPUs (AMD EPYC)."]}}